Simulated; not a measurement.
{"formula": "Fe3Ir", "space_group": "P4/mmm", "property": "Bader charges", "method": {"name": "r²SCAN, with Bader's analysis of the density", "program": "our DFT code", "known_error": "In our tests on over 100 crystals, our DFT code's and VASP's mean charges of an element differed by 0.01 e in the median, and by about 0.3 e at most, in perchlorates, where our DFT code's match a calculation with all the electrons."}, "notes": ["Sites are numbered by element in the order of the structure's list, and are given only where an element's atoms differ by 0.05 e or more.", "A Bader charge is not an oxidation state: in a salt it's usually smaller, and in an alloy it also counts how the atoms share the space.", "Our own script averages the atoms' charges, and gives any maximum of the density on a bond between two like atoms of a non-metal or metalloid to those atoms.", "Electrons between the atoms, as in an electride, count as an atom's unless the density has a maximum there.", "The values leave out spin–orbit coupling.", "The remaining notes are on the crystal's structure and ground state.", "The magnetic orders were compared without spin–orbit coupling, which is strong on Ir, and can change which is lowest.", "r²SCAN can give a metal moments that are too large, or that the real one lacks, and can choose the wrong order."], "values": {"mean_charges_e": {"Fe": 0.38, "Ir": -1.13}, "charges_of_unlike_sites_e": {"Fe1": 0.24, "Fe2": 0.45}, "mean_basin_volumes_Å3": {"Fe": 10.9, "Ir": 18.3}}, "structure": {"cell": {"a": 4.17, "c": 2.93}, "sites": [["Fe", "1a", 0, 0, 0], ["Fe", "2e", 0, 0.5, 0.5], ["Ir", "1c", 0.5, 0.5, 0]], "relaxed_in": "r²SCAN", "starting_structure": "a calculated one from the Alexandria database"}, "ground_state": {"method": "r²SCAN", "program": "our DFT code", "energy_above_hull_meV_per_atom": 0, "magnetic_order": "ferromagnetic"}, "run_times": {"this_property": ["Our DFT code, r²SCAN single point with Bader charges (4 atoms, 3,872 k-points, spin-polarised): 80 s on 4 vCPUs (AMD EPYC)."]}}